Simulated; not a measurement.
{"formula": "CuNiMnTe3", "space_group": "P2_1/m", "property": "band gap", "method": {"name": "HSE06, without phonons or spin–orbit coupling", "program": "dft", "known_error": "In our tests HSE06 left no gap in two magnets that are measured to have one of about 1 eV or more."}, "notes": ["The calculation keeps the crystal's symmetry, so it could miss a gap that needs orbitals or charges to order, or atoms to pair.", "The remaining notes are on the crystal's structure and ground state.", "r²SCAN+rVV10 can give a metal moments that are too large, or that the real one lacks, and can choose the wrong order."], "structure": {"cell": {"a": 7.435, "b": 3.805, "c": 10.087, "beta": 106.36}, "sites": [["Cu", "2e", 0.0938, 0.25, 0.0844], ["Ni", "2e", 0.5429, 0.25, 0.4285], ["Mn", "2e", 0.7017, 0.25, 0.7027], ["Te", "2e", 0.0745, 0.25, 0.8241], ["Te", "2e", 0.2338, 0.25, 0.4961], ["Te", "2e", 0.4572, 0.25, 0.1707]], "relaxed_in": "r²SCAN+rVV10", "starting_structure": "a calculated one from the Open Quantum Materials Database"}, "values": {"band_gap_eV": 0.0}, "ground_state": {"method": "r²SCAN+rVV10", "program": "dft", "energy_above_hull_meV_per_atom": 39, "band_gap_eV": 0.0, "band_gap_with_spin_orbit_eV": 0.0, "magnetic_order": "ferrimagnetic"}, "notes_on_the_results": {"notes": ["Neither spin has a gap at the Fermi level in HSE06."]}, "run_times": {"this_property": ["HSE06 single point with band energies (12 atoms, 70 k-points, bands at 14 k-points, spin-polarised): 2.2 min on 16 vCPUs (AMD EPYC).", "HSE06 single point with band energies (12 atoms, 70 k-points, bands at 14 k-points, spin-polarised): 92 s on 32 vCPUs (AMD EPYC).", "PBEsol+U single point, 6 runs (12 atoms, 12 k-points, spin-polarised): 9 to 16 s each on 4 vCPUs (AMD EPYC), summing to 80 s.", "PBEsol+U search for the lowest filling of the orbitals (12 atoms, 12 k-points, spin-polarised, light settings): 11 s on 4 vCPUs (AMD EPYC).", "Together these used 90 vCPU-minutes."]}}